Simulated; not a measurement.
{"formula": "ZrRhSb", "space_group": "F-43m", "property": "lattice thermal conductivity", "of": {"temperature_K": 300}, "method": {"name": "the phonons' Boltzmann equation with three-phonon, four-phonon and isotope scattering, and wave-like tunnelling between branches, on forces from r²SCAN", "program": "The DFT code, phono3py 4.13 and FourPhonon 1.3, with our own scripts for the force constants", "known_error": "In our test of r²SCAN near 300 K on 44 crystals that are bonded in three dimensions, it lay typically 13% above single crystals' measured values and 50% above polycrystals', and one in ten was off by a factor of 2."}, "notes": ["The conductivity is a mean over directions, for the perfect lattice as it is at 0 K, whether or not that survives to this temperature.", "The force constants were fitted to the forces in 78 randomly displaced supercells, with Born charges found by perturbation theory with r²SCAN.", "The strongest bonds set the cubic forces' share, which says little of a loosely held atom.", "The carriers' medians are weighted by the heat that each mode carries, and that of the free path needn't be the product of the other two. These medians follow whichever modes still carry the heat, so more scattering can raise them.", "Branches are counted from the lowest at each wavevector.", "The phonons' mesh has 4,913 wavevectors, and a listed mode's share of the heat is that of all its equivalent wavevectors together. The modes nearest Γ also stand for the longer waves that the mesh misses, so their shares, and those of the lowest frequencies, depend on the mesh.", "The grains' walls are taken to scatter every phonon.", "The crystal is taken as perfectly ordered, and any mixing of its elements on one kind of site, as in a solid solution, would usually lower the conductivity, and greatly if their masses differ widely.", "Wavevectors q are in the reciprocal axes of the conventional cell.", "The values leave out spin–orbit coupling.", "The remaining notes are on the crystal's structure and ground state.", "The gap in r²SCAN is typically 20 to 30% too narrow, by our tests."], "structure": {"cell": {"a": 6.296}, "sites": [["Zr", "4a", 0, 0, 0], ["Rh", "4c", 0.25, 0.25, 0.25], ["Sb", "4b", 0.5, 0.5, 0.5]], "relaxed_in": "r²SCAN", "starting_structure": "a calculated one from the Materials Project"}, "values": {"conductivity_W_per_m_K": 20, "isotopically_pure_conductivity_W_per_m_K": 21, "conductivity_in_100_nm_grains_W_per_m_K": 12, "frequency_below_which_heat_is_carried_in_100_nm_grains_cm-1": {"50%": 104, "90%": 170}, "percent_of_heat_by_the_lowest_three_branches_in_100_nm_grains": 80, "lattice_thermal_diffusivity_mm2_per_s": 11, "isochoric_heat_capacity_MJ_per_m3_K": 1.88, "heat_carriers": {"median_free_path_nm": 63, "median_speed_km_per_s": 2.7, "median_lifetime_ps": 18, "percent_of_heat_capacity_that_carries_half_the_heat": 3.7}, "frequency_below_which_heat_is_carried_cm-1": {"50%": 87, "90%": 161}, "percent_of_heat_by_frequency_cm-1": {"0 to 20": 7, "20 to 40": 12, "40 to 60": 13, "60 to 80": 14, "80 to 100": 14, "100 to 120": 13, "120 to 140": 11, "140 to 160": 6, "160 to 180": 6, "over 180": 4}, "percent_of_heat_by_branch": {"1": 24, "2": 25, "3": 37, "4": 6, "5": 3, "6": 3, "7 to 9": 2}, "modes_that_carry_the_most_heat": [{"branch": 3, "at": "q = (1/17, 1/17, 1/17)", "equivalent_wavevectors": 8, "frequency_cm-1": 29, "speed_km_per_s": 5.3, "lifetime_ps": 120, "percent_of_heat": 3.4}, {"branch": 3, "at": "q = (3/17, 1/17, 1/17)", "equivalent_wavevectors": 24, "frequency_cm-1": 54, "speed_km_per_s": 5.1, "lifetime_ps": 55, "percent_of_heat": 3.0}, {"branch": 3, "at": "q = (2/17, 0, 0)", "equivalent_wavevectors": 6, "frequency_cm-1": 33, "speed_km_per_s": 5.2, "lifetime_ps": 120, "percent_of_heat": 2.1}, {"branch": 1, "at": "q = (1/17, 1/17, 1/17)", "equivalent_wavevectors": 8, "frequency_cm-1": 15, "speed_km_per_s": 2.8, "lifetime_ps": 270, "percent_of_heat": 2.1}, {"branch": 2, "at": "q = (1/17, 1/17, 1/17)", "equivalent_wavevectors": 8, "frequency_cm-1": 15, "speed_km_per_s": 2.8, "lifetime_ps": 270, "percent_of_heat": 2.1}, {"branch": 3, "at": "q = (2/17, 2/17, 0)", "equivalent_wavevectors": 12, "frequency_cm-1": 47, "speed_km_per_s": 5.2, "lifetime_ps": 48, "percent_of_heat": 1.5}, {"branch": 1, "at": "q = (2/17, 0, 0)", "equivalent_wavevectors": 6, "frequency_cm-1": 18, "speed_km_per_s": 2.9, "lifetime_ps": 230, "percent_of_heat": 1.3}, {"branch": 2, "at": "q = (2/17, 0, 0)", "equivalent_wavevectors": 6, "frequency_cm-1": 18, "speed_km_per_s": 2.9, "lifetime_ps": 230, "percent_of_heat": 1.3}], "heat_capacity_weighted_anharmonic_linewidth_percent_of_frequency": 0.32, "cubic_forces_at_classical_thermal_displacements_percent_of_harmonic": 13, "four_phonon_percent_of_heat_carrying_phonons_scattering": 6, "tunnelling_percent_of_conductivity": 0}, "ground_state": {"method": "r²SCAN", "program": "dft", "energy_above_hull_meV_per_atom": 0, "magnetic_order": "none"}, "notes_on_the_results": {"notes": ["The conductivity would be 8% higher without four-phonon scattering, and 2% lower in the relaxation-time approximation.", "Our own correction for the longest sound waves, which phono3py's mesh samples poorly, gives 6% of the conductivity.", "By the fitted force constants, the lowest optical mode at Γ is 184 cm⁻¹, with 61% of its kinetic energy on Sb, 20% on Zr and 18% on Rh; and the lowest mode of the waves that double the cell, at L, is 103 cm⁻¹, moving the atoms mostly across the wavevector, with 48% of its kinetic energy on Rh, 37% on Sb and 15% on Zr. A mode can be low because its atoms are heavy, so these shares needn't show which atom is held most loosely.", "A separate calculation of its harmonic spectrum, by frozen waves, found no imaginary mode at its own wavevectors."]}, "run_times": {"this_property": ["Drawing of randomly displaced supercells: 1 s on 4 vCPUs (Intel Xeon).", "r²SCAN single point, 74 runs: from 15 s (18 atoms, 18 k-points) to 36 s (24 atoms, 24 k-points) on 4 vCPUs (AMD EPYC), summing to 28 min.", "r²SCAN single point, 8 runs (30 atoms): from 10 s (18 k-points) to 24 s (36 k-points) on 16 vCPUs (AMD EPYC), summing to 2.1 min.", "r²SCAN DFPT permittivity and Born charges with their ground state (3 atoms, 6×6×6 k-mesh, further k-points of its own for the field's response): 10 s on 4 vCPUs (AMD EPYC).", "phono3py and FourPhonon, phonon Boltzmann transport with three-phonon scattering and randomly sampled four-phonon processes, after a fit of force constants to given forces (3 atoms, 4,913 three-phonon q-points): 1.7 min on 16 vCPUs (Intel Xeon).", "Together these used 2.9 vCPU-hours."]}}